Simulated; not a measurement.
{"formula": "Ti2V2Pd", "space_group": "I4/mmm", "property": "electric field gradients and quadrupole couplings", "method": {"name": "r²SCAN", "program": "our DFT code", "known_error": "In our tests on 74 crystals, 83 quadrupole couplings of various elements lay typically 10% from the measured ones, and within 25% four times in five, though small ones can be far off."}, "notes": ["The gradients are for atoms at rest. Vzz is the tensor's principal value of largest size. A coupling is the size of eQVzz/h, for the isotope's tabulated quadrupole moment Q (Stone, IAEA, INDC(NDS)-0833, 2021).", "The gradient at Pd is what is left of large parts that cancel. In our repeats of gradients over 0.3 × 10²¹ V/m² that passed our other checks, our DFT code's and VASP's sizes differed by over a quarter at 3 of 36 sites of Pd and 12 of 55 of Pt."], "caution": "Some of these results are doubtful; see the notes after them.", "values": {"sites": {"Ti": {"Vzz_1e21_V_per_m2": -0.08, "asymmetry": 0.0, "isotope": "49Ti", "quadrupole_coupling_size_MHz": 0.453, "highest_NQR_line_MHz": 0.097}, "V": {"Vzz_1e21_V_per_m2": 3.66, "asymmetry": 0.0, "Vzz_axis": "along c", "isotope": "51V", "quadrupole_coupling_size_MHz": 4.6, "highest_NQR_line_MHz": 0.986}, "Pd": {"Vzz_1e21_V_per_m2": -8.7, "asymmetry": 0.0, "isotope": "105Pd", "quadrupole_coupling_size_MHz": 139, "highest_NQR_line_MHz": 41.7}}}, "structure": {"cell": {"a": 3.076, "c": 15.589}, "sites": [["Ti", "4e", 0, 0, 0.3936], ["V", "4e", 0, 0, 0.2065], ["Pd", "2a", 0, 0, 0]], "relaxed_in": "r²SCAN", "starting_structure": "a guess, made by putting other elements into another crystal's structure, and relaxing or resizing it with learned potentials"}, "ground_state": {"method": "r²SCAN", "program": "our DFT code", "energy_above_hull_meV_per_atom": 0, "magnetic_order": "none"}, "notes_on_the_results": {"notes": ["By Löwdin's projections, V's d orbitals hold 4.06 electrons, and dxy + dx²−y² − (dxz + dyz)/2 − dz² is +0.03, with z along the axis of Vzz. These counts move charge from anions to cations, so they compare only between sites with like neighbours, and to about 0.03 electron. A positive imbalance makes Vzz more positive, but uneven p orbitals, which aren't counted, often outweigh it.", "At Ti and Pd, a coarser mesh of k-points may change the gradient by up to a quarter, or by 0.04 × 10²¹ V/m² where it is small."]}, "run_times": {"this_property": ["Our DFT code, r²SCAN single point with electric field gradients, 2 runs (5 atoms): 13 s (2,700 k-points) and 25 s (5,400 k-points) on 4 vCPUs (AMD EPYC).", "Our DFT code, r²SCAN single point (5 atoms, 1,152 k-points): 14 s on 4 vCPUs (AMD EPYC).", "Together these used 3.5 vCPU-minutes."]}}